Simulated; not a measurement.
{"formula": "ZrRh3", "space_group": "Pm-3m", "property": "sound speeds, the Debye temperature, and rough estimates of the thermal conductivity", "method": {"name": "Christoffel's equation for sound, starting from the crystal as relaxed in revPBE+D3", "program": "dft", "run_in": "revPBE+D3", "by_quantity": ["Debye temperature, longitudinal speed of sound, transverse speed of sound: revPBE+D3, from the elastic constants"], "in_general": "The elastic constants, from strained cells in the ground state's own method, give the speeds and the Debye temperature. Cahill's model gives the conductivity of a glass, and Slack's formula a rough one for the crystal, with no scattering calculated and the anharmonicity guessed from Poisson's ratio. In our test on 51 measured crystals, with r²SCAN's elastic constants, Slack's was typically off by a factor of 2.6, either way. The ground state's own program gives the stresses. Our own scripts fit the elastic constants to them, and apply the published formulas."}, "structure": {"cell": {"a": 3.894}, "sites": [["Zr", "1a", 0, 0, 0], ["Rh", "3c", 0, 0.5, 0.5]], "relaxed_in": "revPBE+D3", "starting_structure": "a measured one from the Crystallography Open Database"}, "values": {"longitudinal_sound_speed_of_a_polycrystal_in_km/s": 6.07, "shear_sound_speed_of_a_polycrystal_in_km/s": 3.43, "Debye_mean_of_the_sound_speeds_in_km/s": 3.78, "highest_sound_speed_in_any_direction_in_km/s": 6.43, "lowest_sound_speed_in_any_direction_in_km/s": 2.84, "acoustic_impedance_of_a_polycrystal_in_MRayl": 68.3, "Debye_temperature_from_the_elastic_constants_in_K": 459, "least_lattice_thermal_conductivity_at_300_K_by_Cahill's_model_in_W/(m_K)": 1.03, "lattice_thermal_conductivity_at_300_K_by_Slack's_formula_in_W/(m_K)": null}, "notes_on_the_results": {"notes": ["Sound, from the elastic constants by the DFT code's revPBE+D3: in a polycrystal 6.07 km/s lengthwise and 3.43 in shear, from a bulk modulus of 238 GPa, a shear modulus of 132 GPa and a density of 11.24 g/cm³. Its acoustic impedance is 68.3 MRayl.", "The three waves' speeds in km/s are 5.65, 3.89 and 3.89 along a. Over all directions they range from 2.84 to 6.43.", "Debye temperature: 459 K, from a mean speed of 3.78 km/s, which is over the single crystal's directions and weights the slowest waves most.", "Cahill's model gives 1.03 W/(m K) at 300 K for the conductivity that its lattice would have as a glass, which is roughly the least that it could have.", "In revPBE+D3 it is a metal, whose electrons carry and scatter heat, so Slack's estimate is left out."]}, "run_times": {"this_calculation": ["revPBE+D3 relaxation in a fixed cell for the elastic constants, 2 runs (4 atoms, 19×19×19 k-mesh, 1 step): 7 s each on 16 vCPUs (AMD EPYC)."]}}